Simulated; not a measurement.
{"formula": "MnFe2AuN", "space_group": "P4/mmm", "property": "Bader charges", "method": {"name": "r²SCAN, with Bader's analysis of the density", "program": "our DFT code", "known_error": "In our tests on over 100 crystals, our DFT code's and VASP's mean charges of an element differed by 0.01 e in the median, and by about 0.3 e at most, in perchlorates, where our DFT code's match a calculation with all the electrons."}, "notes": ["A Bader charge is not an oxidation state: in a salt it's usually smaller, and in an alloy it also counts how the atoms share the space.", "Our own script averages the atoms' charges, and gives any maximum of the density on a bond between two like atoms of a non-metal or metalloid to those atoms.", "Electrons between the atoms, as in an electride, count as an atom's unless the density has a maximum there.", "The values leave out spin–orbit coupling.", "The remaining notes are on the crystal's structure and ground state.", "r²SCAN can give a metal moments that are too large, or that the real one lacks, and can choose the wrong order."], "values": {"mean_charges_e": {"Mn": 1.05, "Fe": 0.81, "Au": -1.09, "N": -1.58}, "mean_basin_volumes_Å3": {"Mn": 9.8, "Fe": 10.2, "Au": 21.1, "N": 9.2}}, "structure": {"cell": {"a": 3.85, "c": 4.076}, "sites": [["Mn", "1a", 0, 0, 0], ["Fe", "2e", 0, 0.5, 0.5], ["Au", "1c", 0.5, 0.5, 0], ["N", "1b", 0, 0, 0.5]], "relaxed_in": "r²SCAN", "starting_structure": "a calculated one from the Open Quantum Materials Database"}, "ground_state": {"method": "r²SCAN", "program": "our DFT code", "energy_above_hull_meV_per_atom": 34, "magnetic_order": "ferromagnetic"}, "run_times": {"this_property": ["Our DFT code, r²SCAN single point with Bader charges (5 atoms, 1,458 k-points, spin-polarised): 44 s on 4 vCPUs (AMD EPYC)."]}}